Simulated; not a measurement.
{"formula": "PdO2", "space_group": "P6_3mc", "property": "electric field gradients and quadrupole couplings", "method": {"name": "r²SCAN+rVV10", "program": "dft", "known_error": "In our tests on 74 crystals, 83 quadrupole couplings of various elements lay typically 10% from the measured ones, and within 25% four times in five, though small ones can be far off."}, "notes": ["The gradients are for atoms at rest. Vzz is the tensor's principal value of largest size. A coupling is the size of eQVzz/h, for the isotope's tabulated quadrupole moment Q (Stone, IAEA, INDC(NDS)-0833, 2021). A site's number counts its element's sites in the structure's order.", "The remaining notes are on the crystal's structure and ground state.", "In our tests on compounds of Rh, Ir, Pd, Pt or Au with oxygen or a halogen, the gap in r²SCAN+rVV10 was typically 30 to 50% narrower than HSE06's, which may itself be too wide."], "caution": "The crystal's structure or ground state is in some doubt; see the notes after the results.", "values": {"sites": {"Pd": {"Vzz_1e21_V_per_m2": null}, "O1": {"Vzz_1e21_V_per_m2": -5.57, "asymmetry": 0.0, "Vzz_axis": "along c", "isotope": "17O", "quadrupole_coupling_size_MHz": 3.44, "highest_NQR_line_MHz": 1.03}, "O2": {"Vzz_1e21_V_per_m2": -5.61, "asymmetry": 0.0, "Vzz_axis": "along c", "isotope": "17O", "quadrupole_coupling_size_MHz": 3.47, "highest_NQR_line_MHz": 1.04}}}, "structure": {"cell": {"a": 3.049, "c": 8.374}, "sites": [["Pd", "2b", "1/3", "2/3", 0], ["O", "2a", 0, 0, 0.1157], ["O", "2b", "1/3", "2/3", 0.3844]], "relaxed_in": "r²SCAN+rVV10", "starting_structure": "a calculated one from the Alexandria database"}, "ground_state": {"method": "r²SCAN+rVV10", "program": "dft", "energy_above_hull_meV_per_atom": 32, "magnetic_order": "none"}, "notes_on_the_results": {"notes": ["In 10²¹ V/m², Vzz comes out as −2.63 (asymmetry 0.00) at Pd. That isn't given as a value, since it's what is left of large parts that cancel, on which our codes have disagreed.", "By Löwdin's projections, O1's p orbital along the axis of Vzz holds 1.68 electrons, and the two across it 1.55 each on average; O2's p orbital along the axis of Vzz holds 1.67 electrons, and the two across it 1.55 each on average. These counts move charge from anions to cations, so they compare only between sites with like neighbours, and to about 0.03 electron. In our tests an imbalance of under 0.2 electron followed the gradient poorly.", "The remaining notes are on the crystal's structure and ground state.", "The crystal lies 32 meV per atom above another structure of this formula, one built by analogy with a form of PtO₂, in space group Pnnm."]}, "run_times": {"this_property": ["r²SCAN+rVV10 single point with electric field gradients (6 atoms, 720 k-points): 7 s on 4 vCPUs (AMD EPYC).", "r²SCAN+rVV10 single point (6 atoms, 720 k-points): 10 s on 4 vCPUs (Intel Xeon).", "Together these used 68 vCPU-seconds."]}}